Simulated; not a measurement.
{"material": "amorphous Si₆₁H₁₆B₁₅O₈ at 2.380 g/cm³", "family": "covalent amorphous films", "design": {"base": "Si", "second": "O", "second_percent": 8, "third": "H", "third_percent": 16, "fourth": "B", "fourth_percent": 15, "packing": 104}, "nominal_atomic_percent": {"B": 15.0, "H": 16.0, "O": 8.0, "Si": 61.0}, "method": "One cell of this glass, which learned potentials quenched from the melt and DFT then relaxed. One cell's values scatter about the glass's. Springs hindered gas molecules from forming while it was hot, and O from bonding to C or H. The density is an input. So fast a quench leaves far more dangling bonds than a real film has, and the composition may really crystallise or unmix. VASP then calculated the cells in r²SCAN+rVV10 at one k-point, without spin. A cell counts as relaxed if no force is over 0.15 eV/Å. A learned potential proposes how the ions follow a strain or a field, and directions in which it slides are pinned. That can leave one cell's modulus a fifth too high. The moduli are Voigt's averages, an upper bound. Neighbours are counted within 0.4 Å of the sum of their covalent radii but not across four-membered rings, and their means are over the atoms other than hydrogen. The mean bond length averages each kind of bond's median, and leaves out bonds to hydrogen. The formation energy is from the elements' crystals and molecules, whose runs had their own cutoff and k-meshes, with no correction. The electrons' responses are plain r²SCAN's. The spectrum is of independent electrons on a finer mesh, with the empty bands raised by HSE06's shift. The index is at 633 nm, from ε∞ in a finite field, with that spectrum's dispersion. A defect's absorption can pull a cell's index below √ε∞.", "check_against_measurements": {"summary": "Against measurements on deposited films, at their measured densities, this method's mean error, and its root-mean-square error in a change, were: Young's modulus 15% high and 31% (9 cases, and 4 with no value); index 31% high and 76% (10 cases, and 7 with no value); dielectric constant κ 4% low and 23% (13 cases, and 1 with no value). Over amorphous materials of all sorts, they were 1% high and 2% for 50 bond lengths, and 1% high and 13% for 53 coordination numbers. The index did no better than predicting no change. No formation energy or thermal conductivity was compared.", "properties": {"Young's modulus": {"bar": "missed, with an error in a change of 31%, against a bar of 22% and 143% for predicting no change", "least_change_taken_as_resolved": "37%"}, "dielectric constant κ": {"bar": "missed, with an error in a change of 23%, against a bar of 15% and 40% for predicting no change", "least_change_taken_as_resolved": "27%"}, "mean bond length": {"bar": "missed, with an error in a change of 2.7% among films, against a bar of 2% and 22% for predicting no change", "least_change_taken_as_resolved": "4%"}, "mean coordination number": {"bar": "missed, with an error in a change of 13% (15% among films), against a bar of 10% and 69% for predicting no change", "least_change_taken_as_resolved": "17%"}}, "failed": {"refractive index": "an error in a change of 76%, against a bar of 3.5% and 18% for predicting no change"}}, "atoms_in_the_cell": {"B": 17, "H": 17, "O": 9, "Si": 68}, "density_g_per_cm3": 2.38, "youngs_modulus_gpa": 122.088, "mean_coordination": 4.043, "mean_bond_length_angstrom": 2.162, "formation_energy_ev_per_atom": -0.063, "pressure_gpa": 2.042, "bulk_modulus_gpa": 85.498, "shear_modulus_gpa": 48.37, "hse06_gap_between_levels_at_gamma_ev": 0.739, "failures": ["It gave no response to a field. Its ε∞ was very uneven or far too large, as a level in the gap can make it, and is left out."], "structure_from_the_learned_potential": {"cubic_cell_side_angstrom": 11.63, "positions_angstrom": {"B": [[0.032, 0.978, 0.194], [2.637, 2.767, 6.661], [10.139, 0.456, 11.117], [1.399, 0.449, 10.85], [5.366, 0.733, 6.644], [10.138, 0.244, 9.416], [7.703, 4.935, 4.536], [8.565, 6.819, 6.061], [11.505, 1.116, 10.126], [10.939, 11.192, 0.868], [5.33, 10.023, 4.091], [9.18, 5.45, 5.126], [6.172, 8.579, 4.305], [5.521, 0.086, 8.239], [3.57, 9.866, 4.034], [3.822, 2.433, 9.343], [2.565, 2.202, 8.261]], "H": [[0.068, 1.978, 0.844], [4.582, 11.148, 8.748], [7.483, 11.218, 0.084], [1.607, 10.907, 11.033], [10.384, 10.855, 8.856], [8.353, 11.164, 7.551], [10.213, 11.253, 1.821], [7.741, 1.899, 10.294], [6.122, 0.772, 9.08], [8.633, 4.605, 1.046], [5.05, 5.822, 5.237], [7.411, 6.631, 6.415], [3.881, 7.911, 2.023], [5.707, 7.652, 4.879], [6.983, 2.778, 3.397], [7.064, 9.071, 0.984], [9.163, 3.187, 3.364]], "O": [[8.727, 6.598, 11.326], [9.12, 6.724, 2.295], [6.65, 6.844, 1.296], [7.379, 8.137, 3.474], [11.326, 6.524, 0.897], [7.02, 5.45, 3.451], [8.677, 9.631, 10.36], [11.245, 9.33, 10.132], [9.916, 8.697, 0.719]], "Si": [[1.086, 7.76, 0.615], [10.939, 2.144, 6.903], [0.31, 5.428, 6.866], [0.055, 4.762, 1.168], [6.515, 2.19, 0.469], [4.394, 10.76, 0.284], [1.3, 10.306, 7.512], [1.968, 4.028, 0.017], [9.653, 1.834, 2.942], [6.942, 10.386, 7.78], [6.527, 3.719, 5.736], [10.086, 9.872, 11.147], [8.351, 8.458, 4.969], [2.314, 1.224, 2.512], [0.643, 8.058, 9.98], [10.968, 9.214, 6.763], [0.371, 2.134, 3.467], [1.455, 0.605, 8.869], [2.49, 4.784, 6.498], [2.907, 8.125, 4.969], [8.428, 0.378, 4.425], [3.372, 7.295, 0.763], [7.974, 8.829, 9.113], [3.632, 5.933, 4.804], [10.282, 4.524, 9.86], [2.308, 3.998, 9.416], [6.825, 10.222, 5.495], [4.066, 8.803, 10.677], [4.461, 2.384, 5.85], [6.515, 11.362, 3.122], [2.925, 10.629, 2.215], [6.601, 10.461, 0.992], [2.465, 1.783, 0.273], [9.948, 4.197, 6.462], [0.301, 9.888, 3.859], [5.417, 3.591, 9.142], [1.916, 10.996, 5.304], [0.775, 9.909, 1.57], [3.939, 2.459, 3.576], [9.456, 7.657, 7.708], [0.814, 4.457, 3.314], [4.42, 10.72, 5.878], [4.569, 1.319, 10.966], [7.207, 1.52, 6.171], [11.109, 6.432, 8.805], [0.531, 7.928, 5.118], [5.2, 6.819, 8.032], [11.08, 5.879, 4.668], [8.601, 4.284, 8.365], [3.886, 5.036, 0.822], [7.414, 2.344, 8.884], [8.926, 1.676, 0.613], [3.033, 6.038, 8.42], [5.965, 1.951, 2.688], [1.245, 1.681, 5.609], [7.057, 6.331, 11.39], [6.058, 7.797, 9.915], [9.715, 3.833, 0.379], [7.53, 6.724, 2.617], [2.577, 8.545, 8.786], [6.521, 5.006, 7.651], [3.203, 4.589, 3.032], [0.125, 2.827, 9.03], [9.734, 7.131, 0.855], [5.903, 4.305, 11.34], [9.062, 1.03, 7.877], [9.888, 10.222, 4.868], [4.084, 8.613, 6.958]]}}, "structure_relaxed_by_dft": {"cubic_cell_side_angstrom": 11.63, "positions_angstrom": {"B": [[0.048, 0.951, 0.21], [2.661, 2.789, 6.669], [10.169, 0.432, 11.106], [1.437, 0.466, 10.866], [5.369, 0.714, 6.6], [10.225, 0.202, 9.392], [7.629, 4.93, 4.487], [8.534, 6.858, 6.064], [11.561, 1.13, 10.12], [10.949, 11.18, 0.9], [5.267, 10.002, 4.095], [9.098, 5.508, 5.046], [6.141, 8.575, 4.303], [5.497, 0.06, 8.182], [3.497, 9.847, 4.05], [3.927, 2.294, 9.323], [2.689, 2.122, 8.242]], "H": [[0.061, 1.979, 0.832], [4.587, 11.171, 8.782], [7.486, 11.27, 0.159], [1.601, 10.906, 11.005], [10.345, 10.772, 8.853], [8.331, 11.259, 7.513], [10.203, 11.26, 1.854], [7.742, 1.853, 10.17], [6.279, 0.732, 8.936], [8.627, 4.61, 1.095], [5.096, 5.82, 5.219], [7.374, 6.683, 6.414], [3.921, 7.889, 2.075], [5.717, 7.657, 4.933], [6.985, 2.784, 3.437], [7.122, 9.065, 1.009], [9.202, 3.194, 3.333]], "O": [[8.695, 6.615, 11.318], [9.087, 6.731, 2.286], [6.628, 6.896, 1.281], [7.348, 8.149, 3.471], [11.308, 6.511, 0.895], [6.948, 5.464, 3.408], [8.649, 9.622, 10.415], [11.217, 9.284, 10.161], [9.897, 8.692, 0.744]], "Si": [[1.113, 7.734, 0.642], [10.996, 2.303, 6.875], [0.386, 5.618, 6.828], [0.058, 4.729, 1.126], [6.558, 2.186, 0.47], [4.421, 10.751, 0.337], [1.333, 10.277, 7.545], [1.98, 4.023, 11.607], [9.675, 1.829, 2.905], [6.963, 10.386, 7.778], [6.489, 3.72, 5.712], [10.075, 9.869, 11.181], [8.32, 8.48, 4.97], [2.298, 1.199, 2.504], [0.621, 8.026, 10.011], [10.958, 9.222, 6.828], [0.377, 2.105, 3.481], [1.495, 0.613, 8.89], [2.52, 4.806, 6.472], [2.882, 8.079, 4.979], [8.486, 0.446, 4.451], [3.401, 7.281, 0.81], [7.982, 8.85, 9.14], [3.675, 5.916, 4.792], [10.168, 4.52, 9.843], [2.265, 3.894, 9.364], [6.754, 10.238, 5.484], [4.084, 8.801, 10.725], [4.465, 2.371, 5.817], [6.515, 11.373, 3.169], [2.907, 10.605, 2.22], [6.636, 10.448, 1.051], [2.52, 1.788, 0.287], [9.987, 4.336, 6.383], [0.249, 9.771, 3.892], [5.397, 3.644, 9.179], [1.875, 10.957, 5.299], [0.738, 9.867, 1.585], [3.938, 2.424, 3.566], [9.434, 7.655, 7.727], [0.828, 4.426, 3.269], [4.36, 10.722, 5.878], [4.607, 1.294, 11.018], [7.233, 1.548, 6.198], [11.085, 6.413, 8.834], [0.53, 7.817, 5.249], [5.168, 6.857, 8.024], [10.998, 5.823, 4.543], [8.562, 4.336, 8.259], [3.886, 5.022, 0.818], [7.389, 2.331, 8.778], [8.949, 1.68, 0.579], [3.046, 5.963, 8.456], [5.99, 1.967, 2.684], [1.271, 1.672, 5.612], [7.027, 6.353, 11.387], [6.053, 7.816, 9.901], [9.681, 3.862, 0.362], [7.499, 6.741, 2.606], [2.594, 8.465, 8.881], [6.458, 5.037, 7.619], [3.218, 4.573, 3.023], [0.08, 2.916, 9.077], [9.713, 7.129, 0.851], [5.923, 4.305, 11.376], [9.213, 1.102, 7.885], [9.873, 10.231, 4.938], [3.977, 8.637, 6.968]]}}, "run_times": ["melt and quenches on learned NEPs in LAMMPS, and an anneal on PET-MAD-S 1.6, 6 runs (110 to 115 atoms): 3,017 to 5,046 s each on 4 vCPUs (AMD EPYC, Intel Xeon).", "r²SCAN+rVV10 relaxation in VASP, 6 runs (110 to 115 atoms): 624 to 1,334 s each on 16 vCPUs (AMD EPYC, Intel Xeon).", "r²SCAN response to a field in VASP, with no result, 2 runs: 68 to 71 s each on 16 vCPUs (Intel Xeon).", "r²SCAN+rVV10 elastic constants in VASP, 6 runs (110 to 115 atoms): 814 to 2,216 s each on 16 vCPUs (Intel Xeon).", "HSE06 levels in VASP, 4 runs (111 to 115 atoms): 81 to 116 s each on 16 vCPUs (AMD EPYC, Intel Xeon).", "r²SCAN optical spectrum in VASP, 4 runs (111 to 115 atoms): 496 to 1,134 s each on 16 vCPUs (AMD EPYC, Intel Xeon).", "r²SCAN response to a field in VASP, 2 runs (111 to 115 atoms): 1,021 to 1,461 s each on 16 vCPUs (Intel Xeon).", "r²SCAN+rVV10 force constants in VASP, 2 runs (111 to 115 atoms): 413 to 813 s each on 16 vCPUs (AMD EPYC, Intel Xeon)."]}